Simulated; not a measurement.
{"formula": "Hf2Mo2C3", "space_group": "C2/m", "property": "optical response and colour of a metal", "method": {"name": "r²SCAN", "program": "dft", "known_error": "In our tests on 21 metals, its reflectance near 633 nm missed the measured one by 4 percentage points in the median, but by 19 to 28 in copper, TiN and AuAl₂, and in an earlier test by 38 in VN."}, "notes": ["The spectrum is that of independent particles, without local fields or spin–orbit coupling. The free electrons' damping isn't calculated, but taken as 0.1 eV. The transitions between bands are smeared by 0.1 eV, and their lifetimes, which would smooth peaks and dips, are left out.", "A reflectance is a flat surface's at normal incidence, and the colour is that of its mirror reflection in daylight. They and ε are means over polarisations. The film is free-standing and has that mean ε, and the sunlight is AM1.5G. The sphere is far smaller than the wavelength, and a value for a range is a mean over photon energy.", "The lowest plasmon is taken as the first energy at which ε₁ rises through zero with an ε₂ under 2, or under 5 if that zero is sharp. The strongest peak of energy loss can lie far higher. Over 8 eV ε₁ often grazes zero, so the plasmon can be many eV wide, and another zero could have counted. Its energy hasn't been tested against measurement."], "structure": {"cell": {"a": 10.699, "b": 3.181, "c": 5.43, "beta": 105.51}, "sites": [["Hf", "4i", 0.382, 0, 0.146], ["Mo", "4i", 0.1429, 0, 0.3515], ["C", "2a", 0, 0, 0], ["C", "4i", 0.2495, 0, 0.7505]], "relaxed_in": "r²SCAN", "starting_structure": "a calculated one, made by putting other elements into a structure from the Materials Project or the Crystallography Open Database and relaxing it with the learned potential PET-OMat"}, "values": {"unscreened_plasma_energy_of_free_electrons_eV": 4.24, "least_unscreened_plasma_energy_over_polarisations_eV": 3.27, "polarisation_of_plasmon_and_onset": "in the direction in which the crystal conducts best", "lowest_plasmon_eV": 22.72, "interband_onset_eV": null, "reflectance_percent": {"450 nm": 47, "550 nm": 50, "633 nm": 48, "650 nm": 48}, "permittivity_at_633_nm": {"ε1": 9.3, "ε2": 18}, "interband_ε2": {"0.5 eV": 46, "0.75 eV": 26, "1 eV": 20, "1.25 eV": 18, "1.5 eV": 16, "2 eV": 18, "3 eV": 14, "5 eV": 12}, "colour_CIELAB": {"L*": 76, "a*": -3, "b*": 2, "C*": 4}, "sunlight_absorbed_by_an_opaque_piece_percent": 48, "daylight_through_a_10_nm_film_percent": 22, "width_of_hyperbolic_range_eV": 0.0, "absorption_of_a_small_sphere_in_water_um2_per_um3": {"400 to 700 nm": 12, "700 to 1350 nm": 5.7}, "mean_interband_ε2_from_800_to_2500_nm": 23}, "ground_state": {"method": "r²SCAN", "program": "dft", "energy_above_hull_meV_per_atom": 43, "magnetic_order": "none"}, "notes_on_the_results": {"notes": ["The free electrons' plasma energy is 4.24 eV (5.0 at 49° from c, 4.2 along b and 3.3 at 34° from a). The plasmon is given for light polarised in the direction in which the crystal conducts best. That polarisation's ε₁ first rises through zero at 1.77 eV, but with an ε₂ of 17 that is too damped to count as a plasmon. The lowest zero that is sharp, or has little loss, is the plasmon at 22.72 eV.", "Up to 8 eV, the mean ε₂ of the transitions between bands has local peaks of 20 at 2.3 eV and 16 at 4.0 eV. For light polarised in the direction in which the crystal conducts best, the ε₂ of the transitions between bands is already over 1 at 0.3 eV, the lowest energy that is looked at, so no onset is given. A clear window, in which it stays under 1 just above the plasmon, is looked for only where the plasmon lies under 5 eV.", "At 633 nm, depending on the polarisation, the reflectance runs from 44 to 52%, a contrast of 7 points by the unrounded values.", "The absorption of a small sphere of it in water has no strong, clear peak between 0.5 and 5 eV, but rises to 41 μm² per μm³ by 5 eV. The sphere's plasmon needs ε₁ near −3.5 and a small ε₂.", "From 4.69 eV to 6.55 eV, ε₁ is negative for one polarisation and positive for another, and that is the widest of several such stretches. But to count as hyperbolic it has to be larger in size than ε₂ in both, and no such range is 0.05 eV wide. Within that stretch it comes nearest at 5.88 eV, where ε is −2.0 + 8.9i at 41° from a and 2.4 + 9.8i at 26° from c."]}, "run_times": {"this_property": ["r²SCAN single point with independent-particle optics (7 atoms, 756 k-points, 49 empty bands): 64 min on 4 vCPUs (AMD EPYC)."]}}